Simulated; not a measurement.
{"formula": "C8H21NO4S", "space_group": "P-1", "property": "band gap under pressure", "method": {"name": "r²SCAN+rVV10, from cells of slightly less and more volume with the shape and atoms relaxed, at 0 K", "program": "dft", "known_error": "In our tests of r²SCAN on nine mostly stiff crystals without moments, the gap's dE/d ln V was on average 1.0 eV from the measured one and its dE/dP 7 meV per GPa, though a soft crystal's error per GPa can be many times that."}, "notes": ["Its molecules, chains or layers are only weakly bound to one another, so the modulus, and any slope per GPa, is rough.", "The remaining notes are on the crystal's structure and ground state.", "In a crystal of molecules, the gap in r²SCAN+rVV10 was typically 35 to 45% narrower than by G₀W₀ in our tests."], "structure": {"cell": {"a": 8.027, "b": 8.258, "c": 9.656, "alpha": 64.49, "beta": 89.7, "gamma": 75.19}, "sites": [["C", "2i", 0.0545, 0.2801, 0.1983], ["C", "2i", 0.168, 0.2377, 0.8273], ["C", "2i", 0.1699, 0.0627, 0.8095], ["C", "2i", 0.208, 0.3359, 0.2383], ["C", "2i", 0.2446, 0.8881, 0.9612], ["C", "2i", 0.275, 0.0496, 0.681], ["C", "2i", 0.2998, 0.1993, 0.3997], ["C", "2i", 0.341, 0.3392, 0.1242], ["H", "2i", -0.0038, 0.3738, 0.0796], ["H", "2i", 0.0478, 0.7164, 0.7273], ["H", "2i", 0.0367, 0.068, 0.7789], ["H", "2i", 0.0725, 0.1671, 0.505], ["H", "2i", 0.0988, 0.1383, 0.2086], ["H", "2i", 0.0925, 0.244, 0.92], ["H", "2i", 0.1119, 0.366, 0.7224], ["H", "2i", 0.1547, 0.3249, 0.5205], ["H", "2i", 0.163, 0.4751, 0.2339], ["H", "2i", 0.1666, 0.8914, 0.0535], ["H", "2i", 0.2493, 0.7602, 0.9513], ["H", "2i", 0.3001, 0.2353, 0.8572], ["H", "2i", 0.2834, 0.4373, 0.0059], ["H", "2i", 0.2937, 0.9147, 0.6797], ["H", "2i", 0.3414, 0.0576, 0.4102], ["H", "2i", 0.3763, 0.88, 0.998], ["H", "2i", 0.3879, 0.2011, 0.1273], ["H", "2i", 0.4012, 0.0724, 0.6933], ["H", "2i", 0.4116, 0.2387, 0.425], ["H", "2i", 0.4522, 0.3786, 0.1512], ["H", "2i", 0.4649, 0.4516, 0.6479], ["O", "2i", 0.1611, 0.8468, 0.484], ["O", "2i", 0.1752, 0.5664, 0.4543], ["O", "2i", 0.3777, 0.5649, 0.6451], ["O", "2i", 0.4011, 0.724, 0.3687], ["N", "2i", 0.187, 0.1939, 0.5242], ["S", "2i", 0.2722, 0.6812, 0.4778]], "relaxed_in": "r²SCAN+rVV10", "starting_structure": "a measured one from the Crystallography Open Database"}, "values": {"gap_slope_with_pressure_meV_per_GPa": 341, "gap_slope_with_log_volume_eV": -3.6, "least_direct_gap_slope_with_log_volume_eV": -3.7, "hydrostatic_bulk_modulus_GPa": 10.6}, "ground_state": {"method": "r²SCAN+rVV10", "program": "dft", "energy_above_hull_meV_per_atom": 80, "band_gap_eV": 6.47, "magnetic_order": "none"}, "notes_on_the_results": {"notes": ["With 2% less and more volume (steps of 0.02 in ln V), and the shape and atoms relaxed, the pressure changes by +0.24 and −0.19 GPa, which is a bulk modulus of 10.6 GPa. Each 1% of volume changes a by 0.24%, b by 0.13% and c by 0.37%, and the angles too.", "The r²SCAN+rVV10 gap changes by +73 meV when squeezed and by −71 meV when stretched, so dE/d ln V is −3.60 eV and dE/dP is 341.3 meV per GPa.", "The least direct gap changes by +75 meV when squeezed and by −73 meV when stretched, so its dE/d ln V is −3.70 eV and its dE/dP is 350.8 meV per GPa.", "The remaining notes are on the crystal's structure and ground state.", "Its volume ends 6% smaller than in the measured structure from which it began. The calculation leaves out thermal and zero-point expansion."]}, "run_times": {"this_property": ["r²SCAN+rVV10 relaxation in a fixed cell, 11 runs (70 atoms, 80 k-points): from 28 s (6 steps) to 2.9 min (8 steps) on 16 vCPUs, summing to 18 min.", "r²SCAN+rVV10 single point with band energies, 3 runs (70 atoms, 18 k-points): from 13 s (bands at 80 k-points) to 42 s (bands at 65 k-points) on 16 vCPUs, summing to 89 s.", "Together these used 5.1 vCPU-hours."]}}